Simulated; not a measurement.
{"formula": "Mg2Ag3Ga2", "space_group": "Immm", "property": "electric field gradients and quadrupole couplings", "method": {"name": "r²SCAN", "program": "dft", "known_error": "In our tests on 74 crystals, 83 quadrupole couplings of various elements lay typically 10% from the measured ones, and within 25% four times in five, though small ones can be far off."}, "notes": ["The gradients are for atoms at rest. Vzz is the tensor's principal value of largest size. A coupling is the size of eQVzz/h, for the isotope's tabulated quadrupole moment Q (Stone, IAEA, INDC(NDS)-0833, 2021). A site's number counts its element's sites in the structure's order."], "caution": "Some of these results are doubtful; see the notes after them.", "structure": {"cell": {"a": 3.024, "b": 4.382, "c": 18.998}, "sites": [["Mg", "4i", 0, 0, 0.1375], ["Ag", "2b", 0, 0.5, 0.5], ["Ag", "4i", 0, 0, 0.2845], ["Ga", "4i", 0, 0, 0.426]], "relaxed_in": "r²SCAN", "starting_structure": "a calculated one from the Alexandria database"}, "values": {"sites": {"Mg": {"Vzz_1e21_V_per_m2": -0.3, "asymmetry": 0.05, "isotope": "25Mg", "quadrupole_coupling_size_MHz": 1.45, "highest_NQR_line_MHz": 0.434}, "Ag1": {"Vzz_1e21_V_per_m2": 7.02, "asymmetry": 0.65}, "Ag2": {"Vzz_1e21_V_per_m2": -0.35, "asymmetry": 0.74}, "Ga": {"Vzz_1e21_V_per_m2": 7.82, "asymmetry": 0.47, "Vzz_axis": "along a", "isotope": "69Ga", "quadrupole_coupling_size_MHz": 32.3, "highest_NQR_line_MHz": 16.8}}}, "ground_state": {"method": "r²SCAN", "program": "dft", "energy_above_hull_meV_per_atom": 54, "magnetic_order": "none"}, "notes_on_the_results": {"notes": ["By Löwdin's projections, Ga's p orbital along the axis of Vzz holds 0.74 electrons, and the two across it 1.03 each on average. These counts move charge from anions to cations, so they compare only between sites with like neighbours, and to about 0.03 electron. In our tests such counts followed large changes of a gradient, but not always those of about 10%.", "At Mg, Ag1 and Ag2, a coarser mesh of k-points may change the gradient by up to a quarter, or by 0.04 × 10²¹ V/m² where it is small."]}, "run_times": {"this_property": ["r²SCAN single point with electric field gradients, 2 runs (7 atoms): 12 s (1,728 k-points) and 21 s (3,840 k-points) on 16 vCPUs (AMD EPYC).", "r²SCAN single point (7 atoms, 720 k-points): 28 s on 4 vCPUs (AMD EPYC).", "Together these used 11 vCPU-minutes."]}}